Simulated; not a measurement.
{"formula": "La3Ag2Ga", "space_group": "P-3m1", "property": "relaxed structure and formation energy", "method": {"name": "r²SCAN", "program": "dft", "known_error": "On alloys and other crystals with few anions or none in our tests, it missed measured formation enthalpies by 0.05 eV per atom and volumes by 1.5% on average. Its competing phases and elements may have used any of our builds. Put on one zero, their energies agreed within 0.13 meV per atom in nine of ten, but about one magnetic run in fifty ended in another state."}, "notes": ["A learned potential took the relaxation's first steps, and DFT finished it. No distortion of lower symmetry was looked for, except any that an order of spins or orbitals brings, so the crystal may be unstable against one.", "The hull is built from a list of measured and predicted phases of these elements, in the same method. Most of those were relaxed by a learned potential and then loosely by DFT, which in a few left the potential's cell as it was.", "In our tests the cohesive energies of 22 transition metals missed by 0.4 eV per atom on average, and a compound carries its elements' errors in proportion.", "The states at the Fermi level are averaged over about 0.1 eV.", "A label such as La1 counts that element's sites, in the structure's order.", "The formation energy is relative to double hcp La, fcc Ag and α-Ga."], "caution": "Some of these results are doubtful; see the notes after them.", "values": {"formation_energy_eV_per_atom": -0.39, "energy_above_hull_meV_per_atom": 19, "cohesive_energy_eV_per_atom": 3.78, "band_gap_eV": 0.0, "states_at_fermi_level_per_eV_per_atom": 0.88, "unenhanced_sommerfeld_coefficient_mJ_per_K2_per_mol_of_atoms": 2.07, "density_g_per_cm3": 7.05, "volume_Å3_per_atom": 27.57, "magnetic_order": "ferromagnetic", "kind_of_order_is_decided_in_this_method": false, "net_moment_μB_per_formula_unit": 0.43, "dimensions_of_bonding": 3, "is_polar": false, "nearest_neighbours_Å": {"La–Ga": 3.26, "La–Ag": 3.27}, "neighbours": {"La1": "5 Ag (1 at 3.27, 3 at 3.32 and 1 at 3.33 Å), 3 Ga at 3.29 Å and 6 La (3 at 3.79 and 3 at 3.80 Å)", "La2": "4 Ga at 3.29 Å, 4 Ag (3 at 3.30 and 1 at 3.34 Å) and 6 La (3 at 3.79 and 3 at 3.81 Å)", "La3": "1 Ga at 3.26 Å, 7 Ag (3 at 3.27 and 4 at 3.31 Å) and 6 La (3 at 3.80 and 3 at 3.86 Å)", "Ag1": "8 La (2 at 3.27 and 6 at 3.30 Å) [cube]", "Ag2": "8 La (6 at 3.31 and 2 at 3.33 Å) and 6 Ag at 3.78 Å", "Ag3": "8 La at 3.27 to 3.34 Å and 3 Ag at 3.78 Å", "Ga": "8 La (1 at 3.26 and 7 at 3.29 Å) [cube]"}, "shortest_distances_of_other_pairs_Å": {"Ag–Ga": 3.8}, "lowest_mixture_of_other_formulas": [{"formula": "LaAg", "space_group": "Pnma", "share_of_atoms": 0.667, "formation_energy_eV_per_atom": -0.268, "structure_is_by_analogy": true}, {"formula": "LaGa", "space_group": "Cmcm", "share_of_atoms": 0.333, "formation_energy_eV_per_atom": -0.69, "structure_is_from": "the Materials Project"}], "energy_above_that_mixture_meV_per_atom": 19}, "structure": {"cell": {"a": 5.38, "c": 13.201}, "sites": [["La", "2c", 0, 0, 0.2477], ["La", "2d", "1/3", "2/3", 0.0834], ["La", "2d", "1/3", "2/3", 0.5868], ["Ag", "1a", 0, 0, 0], ["Ag", "1b", 0, 0, 0.5], ["Ag", "2d", "1/3", "2/3", 0.3362], ["Ga", "2d", "1/3", "2/3", 0.8341]], "relaxed_in": "r²SCAN", "before_relaxation": {"source": "a calculated one from the Alexandria database", "space_group": "P-3m1", "cell": {"a": 5.392, "c": 13.21}, "sites": [["La", "2c", 0, 0, 0.247], ["La", "2d", "1/3", "2/3", 0.0824], ["La", "2d", "1/3", "2/3", 0.5863], ["Ag", "1a", 0, 0, 0], ["Ag", "1b", 0, 0, 0.5], ["Ag", "2d", "1/3", "2/3", 0.3333], ["Ga", "2d", "1/3", "2/3", 0.8336]]}}, "notes_on_the_results": {"notes": ["Another structure of this formula, one from Alexandria in space group P4/mmm, lies 1 meV per atom above the crystal, which counts as a tie, and has nearly the same volume.", "The magnetic order is undecided, since the lowest states are too close to rank with confidence. DFT often gives a metal weak moments that the real one lacks, so this one's may not be real."]}, "run_times": {"relaxation_and_ground_state": ["The learned potential PET-MAD, first guess at the structure, which DFT may not use (12 atoms): 17 s on 4 vCPUs (AMD EPYC).", "r²SCAN single point, 11 runs (12 atoms): from 15 s (144 k-points, light settings) to 2.5 min (144 k-points, spin-polarised, light settings) on 4 vCPUs (Intel Xeon), summing to 9.6 min.", "r²SCAN single point (12 atoms, 243 k-points, spin-polarised): 18 s on 16 vCPUs (Intel Xeon).", "r²SCAN relaxation (12 atoms, 144 k-points, spin-polarised, 4 steps): 20 s on 16 vCPUs (Intel Xeon).", "r²SCAN single point with band energies (12 atoms, 243 k-points, bands at 69 k-points, spin-polarised): 26 s on 16 vCPUs (Intel Xeon).", "Together these used 57 vCPU-minutes."]}}